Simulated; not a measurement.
{"formula": "V2MoS6", "space_group": "C2/m", "property": "relaxed structure and formation energy", "method": {"name": "r²SCAN+rVV10", "program": "dft", "known_error": "On layered crystals in our tests, it missed measured formation enthalpies by 0.08 eV per atom and volumes by 1.9% on average. Its competing phases and elements may have used any of our builds. Put on one zero, their energies agreed within 0.13 meV per atom in nine of ten, but about one magnetic run in fifty ended in another state."}, "notes": ["A learned potential took the relaxation's first steps, and DFT finished it. No distortion of lower symmetry was looked for, except any that an order of spins or orbitals brings, so the crystal may be unstable against one.", "The hull is built from a list of measured and predicted phases of these elements, in the same method. Most of those were relaxed by a learned potential and then loosely by DFT, which in a few left the potential's cell as it was.", "In our tests the cohesive energies of 22 transition metals missed by 0.4 eV per atom on average, and a compound carries its elements' errors in proportion.", "A label such as S1 counts that element's sites, in the structure's order.", "The formation energy is relative to bcc V, bcc Mo and orthorhombic S₈.", "Our list of phases has no other structure of this formula, so none was compared.", "Without a U, r²SCAN+rVV10 can turn an insulating sulfide or selenide with moments into a metal, as r²SCAN did GaV₄S₈ in our tests, though most such metals had no gap in HSE06 either.", "r²SCAN+rVV10 can give a metal moments that are too large, or that the real one lacks, and can choose the wrong order."], "caution": "Some of these results are doubtful; see the notes after them.", "structure": {"cell": {"a": 15.209, "b": 3.187, "c": 7.07, "beta": 110.52}, "sites": [["V", "4i", 0.346, 0, 0.6932], ["Mo", "2a", 0, 0, 0], ["S", "4i", 0.1689, 0, 0.0823], ["S", "4i", 0.1733, 0, 0.5653], ["S", "4i", 0.502, 0, 0.7438]], "relaxed_in": "r²SCAN+rVV10", "before_relaxation": {"source": "a calculated one from the Alexandria database", "space_group": "C2/m", "cell": {"a": 16.006, "b": 3.18, "c": 7.5, "beta": 115.16}, "sites": [["V", "4i", 0.3464, 0, 0.6944], ["Mo", "2a", 0, 0, 0], ["S", "4i", 0.1659, 0, 0.0914], ["S", "4i", 0.1761, 0, 0.5563], ["S", "4i", 0.4981, 0, 0.7522]]}}, "values": {"formation_energy_eV_per_atom": -0.927, "energy_above_hull_meV_per_atom": 112, "cohesive_energy_eV_per_atom": 4.74, "band_gap_eV": 0.0, "states_at_fermi_level_per_eV_per_atom": 0.27, "unenhanced_sommerfeld_coefficient_mJ_per_K2_per_mol_of_atoms": 0.64, "density_g_per_cm3": 4.04, "volume_Å3_per_atom": 17.83, "magnetic_order": "antiferromagnetic", "kind_of_order_is_decided_in_this_method": true, "net_moment_μB_per_formula_unit": 0.0, "dimensions_of_bonding": 2, "is_polar": false, "nearest_neighbours_Å": {"V–S": 2.27, "Mo–S": 2.42}, "neighbours": {"V": "6 S at 2.27 to 2.46 Å and 2 Mo at 3.03 Å [VS₆ octahedron, angles 84 to 104°]", "Mo": "6 S (4 at 2.42 and 2 at 2.43 Å), 4 V at 3.03 Å and 2 Mo at 3.19 Å [MoS₆ octahedron, angles 82 to 98°]", "S1": "2 V at 2.32 Å and 1 Mo at 2.43 Å", "S2": "3 V (2 at 2.36 and 1 at 2.46 Å)", "S3": "1 V at 2.27 Å and 2 Mo at 2.42 Å"}, "shortest_distances_of_other_pairs_Å": {"V–V": 3.19}, "lowest_mixture_of_other_formulas": [{"formula": "V5S8", "space_group": "C2/m", "share_of_atoms": 0.481, "formation_energy_eV_per_atom": -1.218, "structure_is_from": "the Materials Project"}, {"formula": "MoS2", "space_group": "P6_3/mmc", "share_of_atoms": 0.333, "formation_energy_eV_per_atom": -0.991, "structure_is_from": "the Materials Project"}, {"formula": "VS4", "space_group": "C2/c", "share_of_atoms": 0.185, "formation_energy_eV_per_atom": -0.661, "structure_is_from": "the Materials Project"}], "energy_above_that_mixture_meV_per_atom": 112}, "notes_on_the_results": {"notes": ["The states at the Fermi level are averaged over about 0.1 eV. Its bands overlap so little that this average may be what gives it most of them, so they and the Sommerfeld coefficient are only rough.", "Through its 6 S, V shares edges with 4 V and 2 Mo. Through its 6 S, Mo shares edges with 4 V and 2 Mo.", "The strongest bonds, judged by their lengths, form layers, and the shortest contact between those is S–S at 3.43 Å.", "It has no gap, as the valence and conduction bands overlap, by at least 0.13 eV."]}, "run_times": {"relaxation_and_ground_state": ["The learned potential PET-OMat, first guess at the structure, which DFT may not use (9 atoms): 13 s on 4 vCPUs (AMD EPYC).", "r²SCAN+rVV10 single point, 2 runs (9 atoms): 9 s (192 k-points, light settings) and 12 s (60 k-points, spin-polarised) on 4 vCPUs.", "r²SCAN+rVV10 single point, 14 runs (spin-polarised, light settings): from 5 s (9 atoms, 192 k-points) to 17 s (18 atoms, 96 k-points) on 16 vCPUs, summing to 2.5 min.", "r²SCAN+rVV10 relaxation, 8 runs (spin-polarised): from 24 s (9 atoms, 288 k-points, 6 steps) to 63 s (18 atoms, 324 k-points, 5 steps) on 16 vCPUs (AMD EPYC), summing to 4.9 min.", "r²SCAN+rVV10 single point, 6 runs (18 atoms, 96 k-points, spin-polarised, light settings): 33 to 63 s each on 16 vCPUs (AMD EPYC), summing to 4.5 min.", "r²SCAN+rVV10 single point with band energies, 3 runs (18 atoms, 324 k-points, spin-polarised): from 34 s (bands at 15 k-points) to 57 s (bands at 232 k-points) on 16 vCPUs (AMD EPYC), summing to 2.1 min.", "Together these used 3.8 vCPU-hours."]}}